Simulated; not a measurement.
{"series": "the dangling bonds of one stack, in a stack of HfO₂/SiO₂ on Si₀.₇₅Ge₀.₂₅(001)", "what_changes": "its site", "about": "These values are gathered from the members' own records, and the series may have further members that aren't given here. A pair of members is compared in the methods that have both. The methods disagree on it if two put it in opposite orders, each by more than any stated margin, and it's otherwise too close to tell if one is within that margin. Signs are counted likewise. A percentage is null where the mean size is within the margin. Agreement between methods doesn't show that they're right.", "quantities": [{"quantity": "the level +1/0, in eV over the valence edge of Si₀.₇₅Ge₀.₂₅", "methods_and_checks": ["Plane-wave PAW DFT, with waves that fade out about a cutoff of 510 eV and end at 561, the one k-point (¼, ¼, ¼) and 0.01 eV of Gaussian smearing. The meta-GGA r²SCAN and the screened hybrid HSE06 each relaxed all the atoms, at a fixed lattice. Each cell is a periodic stack of 200 to 350 atoms or so, and a charge's images are corrected for in a model of layered dielectrics. Each charge has the lowest form that a search found near that site with the charge kept at the defect. Where a level lies outside the stack's gap, one of its charges is only metastable, and may lie several eV over a form that gives its carrier to the bands. A layer's band edges are calculated apart, in the same functional on a k-mesh, and lined up by the potential at its inner atoms. They are the bulk material's, and lack a thin layer's confinement, though a monolayer's are those of the lone sheet. A crystal's have r²SCAN's shift from spin–orbit coupling, which nothing else has, and a glass's lie in the tails of its bands. Against 10 measured levels of dangling bonds at Si and SiC under SiO₂, HSE06 was 0.58 eV off on average (28% of the gap). That failed our check, as it did no better between like cases than predicting no change. On Si its +1/0 levels were on average 0.31 eV too low (28%), and its 0/−1 levels 0.13 eV too high (12%). On SiC those of a C adatom over a second-layer C, which may not be the measured centre, were 2.01 eV too high (62%). Against 46 measured levels of main-group defects in bulk crystals, placed in the middle of such stacks' channels, HSE06 gave a value for 43, and was 0.13 eV off on average (7% of the gap). That missed our marks, but beat predicting no change between like cases. Against 24 measured levels of transition metals placed likewise, HSE06 was 0.18 eV off on average (13% of the gap). That passed our check. Against 9 measured levels in insulators, which are less surely assigned, HSE06 gave a value for 7, and was 0.54 eV off on average (8% of the insulator's calculated gap), mostly too low. That missed our marks, but beat predicting no change between like cases. Against 36 measured valence offsets at insulators, HSE06 was 0.73 eV off on average (36% of their size), mostly too low. That missed our marks, but beat predicting no change between like cases. HSE06's isotropic hyperfine couplings were a median of 22% from 9 measured ones. That missed our marks, but beat predicting no change between like cases."], "members": [{"member": "a dangling bond on Si, backed by one Ge, one O and one Si, 0.6 Å into the Si₀.₇₅Ge₀.₂₅ from interface 1, the upper (001) face of Si₀.₇₅Ge₀.₂₅ under SiO₂ (at H102)", "HSE06": 0.27, "HISS": 0.34, "TASK": 0.04, "r²SCAN": 0.0}, {"member": "a dangling bond on Si, backed by two Ge and one O, 0.4 Å into the Si₀.₇₅Ge₀.₂₅ from interface 4, the lower (001) face of Si₀.₇₅Ge₀.₂₅ under SiO₂ (at H114)", "HSE06": -0.04, "HISS": 0.07, "TASK": -0.43, "r²SCAN": -0.28}, {"member": "a dangling bond on Si, backed by two Ge and one Si, 0.6 Å into the Si₀.₇₅Ge₀.₂₅ from interface 4, the lower (001) face of Si₀.₇₅Ge₀.₂₅ under SiO₂ (at H116)", "HSE06": -0.3, "HISS": -0.25, "TASK": -0.45}, {"member": "a dangling bond on Si, backed by two Si and one Ge, 0.5 Å into the Si₀.₇₅Ge₀.₂₅ from interface 1, the upper (001) face of Si₀.₇₅Ge₀.₂₅ under SiO₂ (at H104)", "HSE06": -0.08, "HISS": -0.05, "TASK": -0.45, "r²SCAN": -0.27}], "agreement": {"margin": 0.05, "HISS against HSE06": {"on_each_member's_sign": {"agree": 2, "disagree": 0, "too_close_to_tell": 2}, "on_each_pair's_order": {"agree": 5, "disagree": 0, "too_close_to_tell": 1}, "mean_difference": 0.065, "mean_absolute_difference_as_percent_of_the_mean_size": 37.7, "mean_absolute_difference_in_changes_between_members_as_percent_of_their_mean_size": 14.9}, "TASK against HSE06": {"on_each_member's_sign": {"agree": 2, "disagree": 0, "too_close_to_tell": 2}, "on_each_pair's_order": {"agree": 3, "disagree": 0, "too_close_to_tell": 3}, "mean_difference": -0.285, "mean_absolute_difference_as_percent_of_the_mean_size": 165.2, "mean_absolute_difference_in_changes_between_members_as_percent_of_their_mean_size": 49.1}, "r²SCAN against HSE06": {"on_each_member's_sign": {"agree": 1, "disagree": 0, "too_close_to_tell": 2}, "on_each_pair's_order": {"agree": 2, "disagree": 0, "too_close_to_tell": 1}, "mean_difference": -0.233, "mean_absolute_difference_as_percent_of_the_mean_size": 179.5, "mean_absolute_difference_in_changes_between_members_as_percent_of_their_mean_size": 22.9}}}, {"quantity": "the level 0/−1, in eV over the valence edge of Si₀.₇₅Ge₀.₂₅", "methods_and_checks": ["Plane-wave PAW DFT, with waves that fade out about a cutoff of 510 eV and end at 561, the one k-point (¼, ¼, ¼) and 0.01 eV of Gaussian smearing. The meta-GGA r²SCAN and the screened hybrid HSE06 each relaxed all the atoms, at a fixed lattice. Each cell is a periodic stack of 200 to 350 atoms or so, and a charge's images are corrected for in a model of layered dielectrics. Each charge has the lowest form that a search found near that site with the charge kept at the defect. Where a level lies outside the stack's gap, one of its charges is only metastable, and may lie several eV over a form that gives its carrier to the bands. A layer's band edges are calculated apart, in the same functional on a k-mesh, and lined up by the potential at its inner atoms. They are the bulk material's, and lack a thin layer's confinement, though a monolayer's are those of the lone sheet. A crystal's have r²SCAN's shift from spin–orbit coupling, which nothing else has, and a glass's lie in the tails of its bands. Against 10 measured levels of dangling bonds at Si and SiC under SiO₂, HSE06 was 0.58 eV off on average (28% of the gap). That failed our check, as it did no better between like cases than predicting no change. On Si its +1/0 levels were on average 0.31 eV too low (28%), and its 0/−1 levels 0.13 eV too high (12%). On SiC those of a C adatom over a second-layer C, which may not be the measured centre, were 2.01 eV too high (62%). Against 46 measured levels of main-group defects in bulk crystals, placed in the middle of such stacks' channels, HSE06 gave a value for 43, and was 0.13 eV off on average (7% of the gap). That missed our marks, but beat predicting no change between like cases. Against 24 measured levels of transition metals placed likewise, HSE06 was 0.18 eV off on average (13% of the gap). That passed our check. Against 9 measured levels in insulators, which are less surely assigned, HSE06 gave a value for 7, and was 0.54 eV off on average (8% of the insulator's calculated gap), mostly too low. That missed our marks, but beat predicting no change between like cases. Against 36 measured valence offsets at insulators, HSE06 was 0.73 eV off on average (36% of their size), mostly too low. That missed our marks, but beat predicting no change between like cases. HSE06's isotropic hyperfine couplings were a median of 22% from 9 measured ones. That missed our marks, but beat predicting no change between like cases."], "members": [{"member": "a dangling bond on Si, backed by one Ge, one O and one Si, 0.6 Å into the Si₀.₇₅Ge₀.₂₅ from interface 1, the upper (001) face of Si₀.₇₅Ge₀.₂₅ under SiO₂ (at H102)", "HSE06": 1.13, "HISS": 1.44, "TASK": 1.08, "r²SCAN": 0.88}, {"member": "a dangling bond on Si, backed by two Ge and one O, 0.4 Å into the Si₀.₇₅Ge₀.₂₅ from interface 4, the lower (001) face of Si₀.₇₅Ge₀.₂₅ under SiO₂ (at H114)", "HSE06": 0.7, "HISS": 1.04, "TASK": 0.47, "r²SCAN": 0.48}, {"member": "a dangling bond on Si, backed by two Ge and one Si, 0.6 Å into the Si₀.₇₅Ge₀.₂₅ from interface 4, the lower (001) face of Si₀.₇₅Ge₀.₂₅ under SiO₂ (at H116)", "HSE06": 0.49, "HISS": 0.81, "TASK": 0.43, "r²SCAN": 0.28}, {"member": "a dangling bond on Si, backed by two Si and one Ge, 0.5 Å into the Si₀.₇₅Ge₀.₂₅ from interface 1, the upper (001) face of Si₀.₇₅Ge₀.₂₅ under SiO₂ (at H104)", "HSE06": 0.57, "HISS": 0.9, "TASK": 0.31, "r²SCAN": 0.34}], "agreement": {"margin": 0.05, "HISS against HSE06": {"on_each_member's_sign": {"agree": 4, "disagree": 0}, "on_each_pair's_order": {"agree": 6, "disagree": 0}, "mean_difference": 0.325, "mean_absolute_difference_as_percent_of_the_mean_size": 45.0, "mean_absolute_difference_in_changes_between_members_as_percent_of_their_mean_size": 4.9}, "TASK against HSE06": {"on_each_member's_sign": {"agree": 4, "disagree": 0}, "on_each_pair's_order": {"agree": 4, "disagree": 1, "too_close_to_tell": 1}, "mean_difference": -0.15, "mean_absolute_difference_as_percent_of_the_mean_size": 20.8, "mean_absolute_difference_in_changes_between_members_as_percent_of_their_mean_size": 39.0}, "r²SCAN against HSE06": {"on_each_member's_sign": {"agree": 4, "disagree": 0}, "on_each_pair's_order": {"agree": 6, "disagree": 0}, "mean_difference": -0.227, "mean_absolute_difference_as_percent_of_the_mean_size": 31.5, "mean_absolute_difference_in_changes_between_members_as_percent_of_their_mean_size": 6.3}}}, {"quantity": "the formation energy of charge +1, in eV, from the site with its H, with atoms exchanged with their elements and the Fermi level at the valence edge of Si₀.₇₅Ge₀.₂₅", "methods_and_checks": ["Plane-wave PAW DFT, with waves that fade out about a cutoff of 510 eV and end at 561, the one k-point (¼, ¼, ¼) and 0.01 eV of Gaussian smearing. The meta-GGA r²SCAN and the screened hybrid HSE06 each relaxed all the atoms, at a fixed lattice. Each cell is a periodic stack of 200 to 350 atoms or so, and a charge's images are corrected for in a model of layered dielectrics. Each charge has the lowest form that a search found near that site with the charge kept at the defect. Where a level lies outside the stack's gap, one of its charges is only metastable, and may lie several eV over a form that gives its carrier to the bands. A layer's band edges are calculated apart, in the same functional on a k-mesh, and lined up by the potential at its inner atoms. They are the bulk material's, and lack a thin layer's confinement, though a monolayer's are those of the lone sheet. A crystal's have r²SCAN's shift from spin–orbit coupling, which nothing else has, and a glass's lie in the tails of its bands. Against 10 measured levels of dangling bonds at Si and SiC under SiO₂, HSE06 was 0.58 eV off on average (28% of the gap). That failed our check, as it did no better between like cases than predicting no change. On Si its +1/0 levels were on average 0.31 eV too low (28%), and its 0/−1 levels 0.13 eV too high (12%). On SiC those of a C adatom over a second-layer C, which may not be the measured centre, were 2.01 eV too high (62%). Against 46 measured levels of main-group defects in bulk crystals, placed in the middle of such stacks' channels, HSE06 gave a value for 43, and was 0.13 eV off on average (7% of the gap). That missed our marks, but beat predicting no change between like cases. Against 24 measured levels of transition metals placed likewise, HSE06 was 0.18 eV off on average (13% of the gap). That passed our check. Against 9 measured levels in insulators, which are less surely assigned, HSE06 gave a value for 7, and was 0.54 eV off on average (8% of the insulator's calculated gap), mostly too low. That missed our marks, but beat predicting no change between like cases. Against 36 measured valence offsets at insulators, HSE06 was 0.73 eV off on average (36% of their size), mostly too low. That missed our marks, but beat predicting no change between like cases. HSE06's isotropic hyperfine couplings were a median of 22% from 9 measured ones. That missed our marks, but beat predicting no change between like cases."], "members": [{"member": "a dangling bond on Si, backed by one Ge, one O and one Si, 0.6 Å into the Si₀.₇₅Ge₀.₂₅ from interface 1, the upper (001) face of Si₀.₇₅Ge₀.₂₅ under SiO₂ (at H102)", "HSE06": 0.98, "HISS": 0.99, "r²SCAN": 1.21}, {"member": "a dangling bond on Si, backed by two Ge and one O, 0.4 Å into the Si₀.₇₅Ge₀.₂₅ from interface 4, the lower (001) face of Si₀.₇₅Ge₀.₂₅ under SiO₂ (at H114)", "HSE06": 1.41, "HISS": 1.39, "r²SCAN": 1.61}, {"member": "a dangling bond on Si, backed by two Ge and one Si, 0.6 Å into the Si₀.₇₅Ge₀.₂₅ from interface 4, the lower (001) face of Si₀.₇₅Ge₀.₂₅ under SiO₂ (at H116)", "HSE06": 1.36, "HISS": 1.38}, {"member": "a dangling bond on Si, backed by two Si and one Ge, 0.5 Å into the Si₀.₇₅Ge₀.₂₅ from interface 1, the upper (001) face of Si₀.₇₅Ge₀.₂₅ under SiO₂ (at H104)", "HSE06": 1.28, "HISS": 1.3, "r²SCAN": 1.4}], "agreement": {"margin": 0.05, "all methods": {"on_each_member's_sign": {"agree": 4, "disagree": 0}, "on_each_pair's_order": {"agree": 5, "disagree": 0, "too_close_to_tell": 1}}, "HISS against HSE06": {"on_each_member's_sign": {"agree": 4, "disagree": 0}, "on_each_pair's_order": {"agree": 5, "disagree": 0, "too_close_to_tell": 1}, "mean_difference": 0.0075, "mean_absolute_difference_as_percent_of_the_mean_size": 1.4, "mean_absolute_difference_in_changes_between_members_as_percent_of_their_mean_size": 9.5}, "r²SCAN against HSE06": {"on_each_member's_sign": {"agree": 3, "disagree": 0}, "on_each_pair's_order": {"agree": 3, "disagree": 0}, "mean_difference": 0.183, "mean_absolute_difference_as_percent_of_the_mean_size": 15.0, "mean_absolute_difference_in_changes_between_members_as_percent_of_their_mean_size": 25.6}}}, {"quantity": "the formation energy of charge 0, in eV, from the site with its H, with atoms exchanged with their elements", "methods_and_checks": ["Plane-wave PAW DFT, with waves that fade out about a cutoff of 510 eV and end at 561, the one k-point (¼, ¼, ¼) and 0.01 eV of Gaussian smearing. The meta-GGA r²SCAN and the screened hybrid HSE06 each relaxed all the atoms, at a fixed lattice. Each cell is a periodic stack of 200 to 350 atoms or so, and a charge's images are corrected for in a model of layered dielectrics. Each charge has the lowest form that a search found near that site with the charge kept at the defect. Where a level lies outside the stack's gap, one of its charges is only metastable, and may lie several eV over a form that gives its carrier to the bands. A layer's band edges are calculated apart, in the same functional on a k-mesh, and lined up by the potential at its inner atoms. They are the bulk material's, and lack a thin layer's confinement, though a monolayer's are those of the lone sheet. A crystal's have r²SCAN's shift from spin–orbit coupling, which nothing else has, and a glass's lie in the tails of its bands. Against 10 measured levels of dangling bonds at Si and SiC under SiO₂, HSE06 was 0.58 eV off on average (28% of the gap). That failed our check, as it did no better between like cases than predicting no change. On Si its +1/0 levels were on average 0.31 eV too low (28%), and its 0/−1 levels 0.13 eV too high (12%). On SiC those of a C adatom over a second-layer C, which may not be the measured centre, were 2.01 eV too high (62%). Against 46 measured levels of main-group defects in bulk crystals, placed in the middle of such stacks' channels, HSE06 gave a value for 43, and was 0.13 eV off on average (7% of the gap). That missed our marks, but beat predicting no change between like cases. Against 24 measured levels of transition metals placed likewise, HSE06 was 0.18 eV off on average (13% of the gap). That passed our check. Against 9 measured levels in insulators, which are less surely assigned, HSE06 gave a value for 7, and was 0.54 eV off on average (8% of the insulator's calculated gap), mostly too low. That missed our marks, but beat predicting no change between like cases. Against 36 measured valence offsets at insulators, HSE06 was 0.73 eV off on average (36% of their size), mostly too low. That missed our marks, but beat predicting no change between like cases. HSE06's isotropic hyperfine couplings were a median of 22% from 9 measured ones. That missed our marks, but beat predicting no change between like cases."], "members": [{"member": "a dangling bond on Si, backed by one Ge, one O and one Si, 0.6 Å into the Si₀.₇₅Ge₀.₂₅ from interface 1, the upper (001) face of Si₀.₇₅Ge₀.₂₅ under SiO₂ (at H102)", "HSE06": 1.24, "HISS": 1.33, "r²SCAN": 1.21}, {"member": "a dangling bond on Si, backed by two Ge and one O, 0.4 Å into the Si₀.₇₅Ge₀.₂₅ from interface 4, the lower (001) face of Si₀.₇₅Ge₀.₂₅ under SiO₂ (at H114)", "HSE06": 1.38, "HISS": 1.45, "r²SCAN": 1.33}, {"member": "a dangling bond on Si, backed by two Ge and one Si, 0.6 Å into the Si₀.₇₅Ge₀.₂₅ from interface 4, the lower (001) face of Si₀.₇₅Ge₀.₂₅ under SiO₂ (at H116)", "HSE06": 1.05, "HISS": 1.14, "r²SCAN": 1.01}, {"member": "a dangling bond on Si, backed by two Si and one Ge, 0.5 Å into the Si₀.₇₅Ge₀.₂₅ from interface 1, the upper (001) face of Si₀.₇₅Ge₀.₂₅ under SiO₂ (at H104)", "HSE06": 1.2, "HISS": 1.26, "r²SCAN": 1.14}], "agreement": {"margin": 0.05, "all methods": {"on_each_member's_sign": {"agree": 4, "disagree": 0}, "on_each_pair's_order": {"agree": 5, "disagree": 0, "too_close_to_tell": 1}}, "HISS against HSE06": {"on_each_member's_sign": {"agree": 4, "disagree": 0}, "on_each_pair's_order": {"agree": 5, "disagree": 0, "too_close_to_tell": 1}, "mean_difference": 0.0775, "mean_absolute_difference_as_percent_of_the_mean_size": 6.4, "mean_absolute_difference_in_changes_between_members_as_percent_of_their_mean_size": 10.7}, "r²SCAN against HSE06": {"on_each_member's_sign": {"agree": 4, "disagree": 0}, "on_each_pair's_order": {"agree": 5, "disagree": 0, "too_close_to_tell": 1}, "mean_difference": -0.045, "mean_absolute_difference_as_percent_of_the_mean_size": 3.7, "mean_absolute_difference_in_changes_between_members_as_percent_of_their_mean_size": 9.7}}}, {"quantity": "the formation energy of charge −1, in eV, from the site with its H, with atoms exchanged with their elements and the Fermi level at the valence edge of Si₀.₇₅Ge₀.₂₅", "methods_and_checks": ["Plane-wave PAW DFT, with waves that fade out about a cutoff of 510 eV and end at 561, the one k-point (¼, ¼, ¼) and 0.01 eV of Gaussian smearing. The meta-GGA r²SCAN and the screened hybrid HSE06 each relaxed all the atoms, at a fixed lattice. Each cell is a periodic stack of 200 to 350 atoms or so, and a charge's images are corrected for in a model of layered dielectrics. Each charge has the lowest form that a search found near that site with the charge kept at the defect. Where a level lies outside the stack's gap, one of its charges is only metastable, and may lie several eV over a form that gives its carrier to the bands. A layer's band edges are calculated apart, in the same functional on a k-mesh, and lined up by the potential at its inner atoms. They are the bulk material's, and lack a thin layer's confinement, though a monolayer's are those of the lone sheet. A crystal's have r²SCAN's shift from spin–orbit coupling, which nothing else has, and a glass's lie in the tails of its bands. Against 10 measured levels of dangling bonds at Si and SiC under SiO₂, HSE06 was 0.58 eV off on average (28% of the gap). That failed our check, as it did no better between like cases than predicting no change. On Si its +1/0 levels were on average 0.31 eV too low (28%), and its 0/−1 levels 0.13 eV too high (12%). On SiC those of a C adatom over a second-layer C, which may not be the measured centre, were 2.01 eV too high (62%). Against 46 measured levels of main-group defects in bulk crystals, placed in the middle of such stacks' channels, HSE06 gave a value for 43, and was 0.13 eV off on average (7% of the gap). That missed our marks, but beat predicting no change between like cases. Against 24 measured levels of transition metals placed likewise, HSE06 was 0.18 eV off on average (13% of the gap). That passed our check. Against 9 measured levels in insulators, which are less surely assigned, HSE06 gave a value for 7, and was 0.54 eV off on average (8% of the insulator's calculated gap), mostly too low. That missed our marks, but beat predicting no change between like cases. Against 36 measured valence offsets at insulators, HSE06 was 0.73 eV off on average (36% of their size), mostly too low. That missed our marks, but beat predicting no change between like cases. HSE06's isotropic hyperfine couplings were a median of 22% from 9 measured ones. That missed our marks, but beat predicting no change between like cases."], "members": [{"member": "a dangling bond on Si, backed by one Ge, one O and one Si, 0.6 Å into the Si₀.₇₅Ge₀.₂₅ from interface 1, the upper (001) face of Si₀.₇₅Ge₀.₂₅ under SiO₂ (at H102)", "HSE06": 2.38, "HISS": 2.78, "r²SCAN": 2.09}, {"member": "a dangling bond on Si, backed by two Ge and one O, 0.4 Å into the Si₀.₇₅Ge₀.₂₅ from interface 4, the lower (001) face of Si₀.₇₅Ge₀.₂₅ under SiO₂ (at H114)", "HSE06": 2.07, "HISS": 2.49, "r²SCAN": 1.81}, {"member": "a dangling bond on Si, backed by two Ge and one Si, 0.6 Å into the Si₀.₇₅Ge₀.₂₅ from interface 4, the lower (001) face of Si₀.₇₅Ge₀.₂₅ under SiO₂ (at H116)", "HSE06": 1.54, "HISS": 1.94, "r²SCAN": 1.29}, {"member": "a dangling bond on Si, backed by two Si and one Ge, 0.5 Å into the Si₀.₇₅Ge₀.₂₅ from interface 1, the upper (001) face of Si₀.₇₅Ge₀.₂₅ under SiO₂ (at H104)", "HSE06": 1.77, "HISS": 2.15, "r²SCAN": 1.48}], "agreement": {"margin": 0.05, "all methods": {"on_each_member's_sign": {"agree": 4, "disagree": 0}, "on_each_pair's_order": {"agree": 6, "disagree": 0}}, "HISS against HSE06": {"on_each_member's_sign": {"agree": 4, "disagree": 0}, "on_each_pair's_order": {"agree": 6, "disagree": 0}, "mean_difference": 0.4, "mean_absolute_difference_as_percent_of_the_mean_size": 20.6, "mean_absolute_difference_in_changes_between_members_as_percent_of_their_mean_size": 4.3}, "r²SCAN against HSE06": {"on_each_member's_sign": {"agree": 4, "disagree": 0}, "on_each_pair's_order": {"agree": 6, "disagree": 0}, "mean_difference": -0.272, "mean_absolute_difference_as_percent_of_the_mean_size": 14.0, "mean_absolute_difference_in_changes_between_members_as_percent_of_their_mean_size": 5.3}}}]}